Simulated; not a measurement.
{"formula": "WPt9Ga2", "space_group": "P4/mmm", "property": "electric field gradients and quadrupole couplings", "method": {"name": "r²SCAN", "program": "dft", "known_error": "These runs use's own PAW data, which differ from the ground state's."}, "notes": ["The gradients are for atoms at rest. Vzz is the tensor's principal value of largest size. A coupling is the size of eQVzz/h, for the isotope's tabulated quadrupole moment Q (Stone, IAEA, INDC(NDS)-0833, 2021). A site's number counts its element's sites in the structure's order.", "Spin–orbit coupling is left out, which can move the gradients at and beside W and Pt. In our tests it moved some heavy elements' by next to nothing, and Bi's in Bi₂Se₃ by over half."], "caution": "Some of these results are doubtful; see the notes after them.", "structure": {"cell": {"a": 3.925, "c": 11.771}, "sites": [["W", "1a", 0, 0, 0], ["Pt", "1c", 0.5, 0.5, 0], ["Pt", "2e", 0, 0.5, 0.5], ["Pt", "2h", 0.5, 0.5, 0.331], ["Pt", "4i", 0, 0.5, 0.1623], ["Ga", "2g", 0, 0, 0.3431]], "relaxed_in": "r²SCAN", "starting_structure": "a guess, made by putting other elements into a structure that a learned potential had relaxed, and scaling its cell"}, "values": {"sites": {"W": {"Vzz_1e21_V_per_m2": 4.08, "asymmetry": 0.0}, "Pt1": {"Vzz_1e21_V_per_m2": -3.08, "asymmetry": 0.0, "Vzz_axis": "along c"}, "Pt2": {"Vzz_1e21_V_per_m2": -14.5, "asymmetry": 0.09, "Vzz_axis": "at right angles to c"}, "Pt3": {"Vzz_1e21_V_per_m2": -14.3, "asymmetry": 0.0, "Vzz_axis": "along c"}, "Pt4": {"Vzz_1e21_V_per_m2": -13.6, "asymmetry": 0.09, "Vzz_axis": "at right angles to c"}, "Ga": {"Vzz_1e21_V_per_m2": 0.76, "asymmetry": 0.0, "isotope": "69Ga", "quadrupole_coupling_size_MHz": 3.13, "highest_NQR_line_MHz": 1.56}}}, "ground_state": {"method": "r²SCAN", "program": "dft", "energy_above_hull_meV_per_atom": 22, "magnetic_order": "none"}, "notes_on_the_results": {"notes": ["By Löwdin's projections in the DFT code, Pt2's d orbitals hold 9.00 electrons, and dxy + dx²−y² − (dxz + dyz)/2 − dz² is +0.02, with z along the axis of Vzz; Pt3's d orbitals hold 9.00 electrons, and dxy + dx²−y² − (dxz + dyz)/2 − dz² is +0.03, with z along the axis of Vzz; Pt4's d orbitals hold 8.94 electrons, and dxy + dx²−y² − (dxz + dyz)/2 − dz² is −0.04, with z along the axis of Vzz. These counts move charge from anions to cations, so they compare only between sites with like neighbours, and to about 0.03 electron. A positive imbalance makes Vzz more positive, but uneven p orbitals, which aren't counted, often outweigh it.", "The gradient at Pt1, Pt2, Pt3 and Pt4 is what is left of large parts that cancel.", "At W and Ga, a coarser mesh of k-points may change the gradient by up to a quarter, or by 0.04 × 10²¹ V/m² where it is small.", "We haven't compared a gradient at W, Pt1, Pt2, Pt3 and Pt4 with measurement, so the known error doesn't cover it."]}, "run_times": {"this_property": ["r²SCAN single point with electric field gradients (12 atoms, 1,014 k-points): 1.7 min on 4 vCPUs (Intel Xeon).", "r²SCAN single point with electric field gradients on a coarser k-mesh as a check (12 atoms, 486 k-points): 40 s on 4 vCPUs (Intel Xeon).", "r²SCAN single point (12 atoms, 648 k-points): 57 s on 4 vCPUs (Intel Xeon).", "Together these used 13 vCPU-minutes."]}}